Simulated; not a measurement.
{"formula": "AgAu(CN)4", "space_group": "P2/c", "property": "point defect", "of": {"defect": "C vacancy", "site_is_one_of": [["C", "4g", 0.3043, 0.4578, 0.095], ["C", "4g", 0.3368, 0.2043, 0.9109]]}, "method": {"name": "r²SCAN supercell at one k-point, searched from several starting structures in PBEsol, corrected for its size, and set against HSE06's band edges", "program": "VASP 6.6.1, with our DFT code for the band edges and the permittivity, and pydefect 0.10.1 for the correction"}, "notes": ["Charges from 0 to −4 were calculated, in a supercell of 80 atoms whose images lie 12.1 Å apart. There, at one mean-value k-point, away from Γ, VASP relaxed eleven defect structures with PBEsol, and then, with r²SCAN, the best at each charge that the defect held. A relaxation stops, often at its first step in the second functional, once it is predicted to gain under 4 meV more in the first or 8 meV in the second, and that gain is counted. One that runs out of steps may have up to 50 meV left. The size correction (after Kumagai and Oba) uses a static permittivity of 3.8 to 4.0 by axis.", "The band edges are HSE06's, by our DFT code, 4.1 eV apart. Aligned by the mean electrostatic potential, HSE06's valence-band top lies 0.79 eV below r²SCAN's, and its conduction-band bottom 0.40 eV above r²SCAN's, whose gap is 2.88 eV with the supercell's settings. These values leave out spin–orbit coupling, which narrows the ground state's gap by 0.07 eV. Unless it is said below, a deep level stays put while those edges move, so its depth changes by that edge's shift.", "Each charge's spin was chosen at a k-point that splits degenerate levels, and in PBEsol unless another came close there, so a higher one may be the true one. Only the nearest neighbours are listed, so longer bonds may be left out.", "The remaining notes are on the crystal's structure and ground state.", "The gap in r²SCAN is typically 20 to 30% too narrow, by our tests."], "caution": "Some of these results are doubtful; see the notes after them.", "values": {"stable_charges": null, "transition_levels": null, "formation_energy_with_fermi_level_at_valence_band_top_eV": null, "formation_energy_with_fermi_level_in_mid_gap_eV": null}, "structure": {"cell": {"a": 6.072, "b": 5.245, "c": 13.075, "beta": 109.3}, "sites": [["Ag", "2e", 0, 0.2645, 0.25], ["Au", "2b", 0.5, 0.5, 0], ["C", "4g", 0.3043, 0.4578, 0.095], ["C", "4g", 0.3368, 0.2043, 0.9109], ["N", "4g", 0.1916, 0.4282, 0.1498], ["N", "4g", 0.2477, 0.0266, 0.8628]], "relaxed_in": "r²SCAN", "starting_structure": "a calculated one from the Materials Cloud three-dimensional crystals database, as copied in the data set Massive Atomic Diversity"}, "ground_state": {"method": "r²SCAN", "program": "our DFT code", "energy_above_hull_meV_per_atom": 586, "magnetic_order": "none"}, "notes_on_the_results": {"notes": ["The defect's levels aren't settled, since at a charge of −3 and −4 the whole cell rearranged. Started from the same rearrangement, the perfect supercell gains nothing that matters in PBEsol, so the rearrangement is the defect's own, and reaches too far for this cell.", "The study goes on without counting those runs of the defect, so none of the numbers below is settled. That leaves no calculated state at a charge of −3 and −4, though one there may be stable. It may lie far lower, so any formation energy below may be far too high, and any charge beyond those that were calculated is a guess. As the Fermi level rises through the gap, the defect's charge goes from 0 to −1. (0/−1) lies 2.84 eV above the valence-band top and 1.23 eV below the conduction-band bottom.", "At a charge of −1, with one unpaired electron and 88% of the atoms' spin on one N, one Ag atom nearby moves 2.0 Å towards the site, and then has 2 N at 2.03 to 2.09 Å. At a charge of 0, with two unpaired electrons and 81% of the atoms' spin on one N, one Ag atom nearby moves 1.3 Å towards the site, and then has 3 N at 2.05 to 2.23 Å.", "Formation energy, not settled: 2.56 eV with the Fermi level in mid-gap (2.56 eV at the valence-band top and 1.33 eV at the conduction-band bottom), with a chemical potential, counted from the element at 0 K, of 0.00 eV for C, in equilibrium with elemental C. By these energies the crystal can't form from N₂ at 1000 K and 1 bar (−1.03 eV for N), so, of the growths that its competing phases allow, the one that needs the least of that gas is taken, whether or not it is the best. These energies put the crystal 580 meV per atom above its competing phases of other formulas, so it is taken as level with them, which narrows the chemical potentials' range or fixes them.", "At a charge of −1 the defect can capture a hole from the valence-band top, which frees 2.84 eV. Its luminescence isn't settled, since its levels aren't, so these numbers are only for information. The atoms then move, by 9.9 amu^½ Å in mass-weighted distance, and give 0.82 eV to phonons, so the emission peaks at 2.02 eV. Of that relaxation, 0.13 eV is the correction for the cell's size, mostly for the ions' polarisation beyond it. The motion and its forces are only those within the cell. By the forces that set off that motion, the phonons' mean energy is 20 meV, and so the Huang–Rhys factor is 40. That makes the band 0.30 eV wide at half its height in the cold, and 0.50 eV at 300 K. The two states' parabolas cross 1.2 eV up, which is the classical barrier to capture without light. Any error in HSE06's gap passes into these energies.", "At a charge of −4 at least one starting structure didn't settle, or rearranged the whole cell, and is left out. It didn't settle on every site, so a lower one may have been missed. No run was made at a positive charge, since the search stops where PBEsol shows no level of the defect's own for more holes, so such a state isn't ruled out.", "These further numbers aren't settled. States at a charge of −3 and −4 aren't counted, since the whole cell rearranged. If they are counted, then by r²SCAN's own states, at 0, −1, −2, −3 and −4, (−1/−4) lies 0.69 eV below the conduction-band bottom, and the uncounted state at a charge of −3 misses being stable by 1.42 eV."], "on_the_method": {"known_error": "This sort of defect wasn't checked systematically, but donors' levels deeper than 0.1 eV were 0.4 eV from measured ones on average, and anion vacancies' 0.6 eV; formation energies were 0.5 eV off for Schottky and Frenkel pairs, nearly all in halides, and a like calculation of neutral oxygen vacancies was 0.8 eV off."}}, "run_times": {"this_property": ["Our DFT code, r²SCAN single point (20 atoms, 24 k-points): 15 s on 4 vCPUs (Intel Xeon).", "Our DFT code, HSE06 single point with band energies (20 atoms, 24 k-points, bands at 3 k-points): 2.1 min on 16 vCPUs (Intel Xeon).", "Our DFT code, r²SCAN single point with band energies (20 atoms, 50 k-points, bands at 4 k-points): 18 s on 4 vCPUs (Intel Xeon).", "Our DFT code, r²SCAN DFPT Γ-point phonons, permittivity and Born charges with their ground state (20 atoms, 24 k-points, further k-points of its own for the field's response): 99 s on 16 vCPUs (Intel Xeon).", "pydefect, finite-size charge corrections, 16 runs: 2 to 3 s each on 4 vCPUs, summing to 35 s.", "Its runs, timed or not, include those on the perfect crystal, and any on an element, but not those behind its hull of competing phases."]}}